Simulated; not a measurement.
{"material": "Mg on CdZnTe₂(001)", "family": "semiconductors under one contact", "design": {"semiconductor": "CdZnTe2", "face": "(001)", "contact": "Mg"}, "name": "Mg on CdZnTe₂(001)", "semiconductor": "CdZnTe2", "semiconductor_face": "(001)", "contact": "Mg", "contact_structure": "hcp", "contact_space_group": "P6_3/mmc", "spin": "none, so any magnetic order is left out", "terminating_element": null, "segregated_element": null, "method": "Periodic cells of alternating semiconductor and contact, each with two interfaces and its own orientation of the contact, which takes the strain. The learned potential PET-MAD chose each cell's endings and arrangement. Our DFT code then relaxed all but the semiconductor's middle in r²SCAN (PAW, 480 eV). A barrier joins r²SCAN's Fermi level to the bulk's HSE06 band edges through the electrostatic potential in that middle, with spin–orbit coupling in the valence edge. It and the interface energy are means of the cell's two interfaces. The interface energy is against the bulk semiconductor and the strained contact, whose strain energy is the learned potential's, at the chemical potentials given, and against the pure element for any added atoms. A relaxation has settled once its forces are under 0.12 eV/Å and the next step promises under 0.03 eV, or once they are under 0.35 eV/Å and two steps have gained under 0.03 eV.", "check_against_measurements": {"summary": "The calculated electron barriers were compared with 84 published values, for cleanly laid metals and a few silicides on 16 semiconductors, and their difference between two semiconductors under one contact was 0.42 eV off (root mean square), or 0.38 eV without two partly finished cases. Diamond, SiC, GaN and ZnO were then set aside, as their barriers had been 0.6 to 1.2 eV off in separate checks of changing the contact, and on the other eleven it was 0.30 eV off, against 0.58 eV for predicting none, with barriers that were 0.16 eV too low on average, and nearly 0.4 eV on ZnS, ZnTe and CdTe. The difference between two contacts on one III–V crystal was worse than predicting none, and so was that between two nitrides or other such compounds on Si or Ge. On Ge, counting a later comparison, six of the seven contacts that were calculated under 0.35 eV measure 0.49 to 0.60. The ordered alloys, InAs, GaSb, AlSb, AlP, BP, BAs, BeTe, CdSe, the polar faces of CdS, compound contacts on any of these but Si and Ge, hole barriers, interface energies and the effect of changing the face are unchecked.", "properties": {"electron barrier": {"bar": "missed, with an error in a change of 0.42 eV, against a bar of 0.40 and 1.50 for predicting no change, once two partly finished cases are counted", "least_change_taken_as_resolved": "0.45 eV"}}, "failed": {"a barrier's change between two contacts on one III–V crystal": "an error in a change of 0.22 eV, against a bar of 0.40 and 0.17 for predicting no change", "a barrier's change between two nitrides or other such compounds on Si or Ge": "an error in a change of 0.36 eV, against a bar of 0.40 and 0.26 for predicting no change"}}, "notes": ["every interface is clean and at 0 K; the search lets the outer 3 to 4 Å of each crystal mix, which for a reactive metal can take up most or all of the contact, as that may be only 11 Å thick", "the search is short and can miss the lowest arrangement, and the barriers have no image lowering or band bending", "the k-mesh is shifted to leave out the zone's centre, so states at a band's very edge aren't sampled; a negative barrier means that the Fermi level lies in the band, and its size is rough", "VASP supplied the band edges' small steps from the k-mesh to the true extrema, and the spin–orbit shift", "CdZnTe₂ is an ordered crystal, which stands for the alloy with equal parts", "a parent compound's calculated gap is 0.2 to 0.4 eV too narrow, so this crystal's is probably narrower than the real alloy's"], "caution": "Some of these results are doubtful; see the notes after them.", "electron_barrier_eV": 0.27, "hole_barrier_eV": 1.2, "hse06_band_gap_eV": 1.48, "interface_energy_J_per_m2": -0.57, "values_are": "means over the cells", "cells_without_a_result": 0, "barrier_standard_error_eV": 0.07, "barrier_standard_error_is": "from the 0.14 eV by which such a contact's cells usually scatter", "chemical_potentials_against_the_elements_eV": {"Cd": -0.74, "Zn": -0.74, "Te": -0.37, "Mg": 0.0}, "cells": [{"contact_face": "(10-11)", "contact_strains_percent": [6.7, 0.6], "area_angstrom2": 59.9, "formula": "Cd11Mg32Te30Zn12", "electron_barrier_eV": 0.37, "hole_barrier_eV": 1.11, "interface_energy_J_per_m2": -0.75, "k_mesh": [4, 4, 1], "largest_force_eV_per_angstrom": 0.108, "relaxation_settled": true, "thickest_mixed_layer_angstrom": 4.8, "contact_atoms": 32, "contact_atoms_over_3.6_angstrom_from_the_semiconductors": 15, "structure_from_the_learned_potential": {"lattice_angstrom": [[4.468, 4.468, 0.0], [-8.936, 4.468, 0.0], [3.821, -1.546, 42.226]], "species": ["Mg", "Mg", "Mg", "Mg", "Mg", "Te", "Mg", "Mg", "Mg", "Te", "Te", "Te", "Cd", "Mg", "Cd", "Te", "Te", "Te", "Zn", "Zn", "Zn", "Te", "Te", "Te", "Cd", "Cd", "Cd", "Te", "Te", "Te", "Zn", "Zn", "Zn", "Te", "Te", "Te", "Cd", "Cd", "Cd", "Te", "Te", "Te", "Zn", "Zn", "Zn", "Te", "Te", "Te", "Cd", "Cd", "Cd", "Te", "Te", "Te", "Zn", "Zn", "Zn", "Te", "Te", "Te", "Mg", "Mg", "Mg", "Te", "Te", "Mg", "Mg", "Mg", "Mg", "Mg", "Mg", "Mg", "Mg", "Mg", "Mg", "Mg", "Mg", "Mg", "Mg", "Mg", "Mg", "Mg", "Mg", "Mg", "Mg"], "cartesian_positions_angstrom": [[-5.999, 4.91, -17.926], [-2.751, 3.588, -17.879], [-0.015, 1.923, -17.76], [2.721, 3.444, -17.292], [-3.405, 6.648, -17.263], [-0.505, 6.674, -16.624], [-0.047, 4.071, -15.421], [0.149, 0.241, -15.223], [-4.502, 4.636, -15.107], [2.211, 4.458, -13.737], [-2.178, 4.435, -13.619], [-6.7, 4.561, -13.439], [-2.256, 2.197, -11.891], [2.227, 2.37, -11.853], [-2.22, 6.665, -11.847], [0.008, 2.241, -10.192], [-4.499, 6.711, -10.184], [0.009, 6.688, -10.148], [0.008, 0.009, -8.704], [-4.478, 4.478, -8.698], [-0.01, 4.45, -8.684], [-6.707, 4.469, -7.244], [2.236, 4.468, -7.248], [-2.248, 4.469, -7.244], [-2.234, 6.702, -5.514], [-6.702, 6.702, -5.514], [-2.234, 2.234, -5.514], [-4.468, 2.234, -3.791], [-4.468, 6.702, -3.791], [0.0, 2.234, -3.791], [-4.468, 4.468, -2.326], [0.0, 0.0, -2.326], [0.0, 4.468, -2.326], [-6.702, 4.468, -0.862], [2.234, 4.468, -0.862], [-2.234, 4.468, -0.862], [-2.234, 6.702, 0.862], [-6.702, 6.702, 0.862], [-2.234, 2.234, 0.862], [-4.468, 2.234, 2.586], [-4.468, 6.702, 2.586], [0.0, 2.234, 2.586], [-4.468, 4.468, 4.05], [0.0, 0.0, 4.05], [0.0, 4.468, 4.05], [-6.702, 4.468, 5.514], [2.234, 4.468, 5.514], [-2.234, 4.468, 5.514], [-2.218, 6.7, 7.225], [-6.684, 6.702, 7.225], [-2.238, 2.237, 7.215], [-0.004, 2.213, 8.942], [-4.452, 6.683, 8.967], [-4.455, 2.231, 8.976], [0.012, 4.441, 10.381], [-4.446, 8.929, 10.398], [-4.484, 4.455, 10.437], [-2.213, 4.508, 11.89], [2.253, 4.319, 11.876], [-6.72, 4.554, 11.944], [-2.201, 2.143, 13.324], [-2.605, 6.788, 13.507], [-6.478, 6.716, 13.767], [-4.459, 2.477, 14.983], [-0.08, 2.208, 15.182], [-1.542, 4.645, 15.656], [-4.335, 5.981, 15.816], [4.218, 4.431, 17.188], [-1.798, 7.594, 17.256], [1.268, 5.996, 17.45], [-6.426, 6.166, 17.881], [-0.369, 3.108, 18.108], [-3.215, 4.592, 18.186], [-3.837, 7.15, 19.636], [2.167, 4.117, 19.691], [-0.803, 5.695, 19.716], [-5.477, 4.239, 20.196], [0.497, 1.233, 20.287], [-2.445, 2.678, 20.388], [-5.89, 6.664, 22.007], [0.029, 3.783, 22.051], [-2.994, 5.249, 21.993], [-3.064, 8.318, 22.565], [2.832, 5.21, 22.654], [-0.189, 6.869, 22.577]]}, "structure_relaxed_in_r2scan": {"lattice_angstrom": [[4.468, 4.468, 0.0], [-8.936, 4.468, 0.0], [3.711, -1.584, 42.247]], "species": ["Mg", "Mg", "Mg", "Mg", "Mg", "Te", "Mg", "Mg", "Mg", "Te", "Te", "Te", "Cd", "Mg", "Cd", "Te", "Te", "Te", "Zn", "Zn", "Zn", "Te", "Te", "Te", "Cd", "Cd", "Cd", "Te", "Te", "Te", "Zn", "Zn", "Zn", "Te", "Te", "Te", "Cd", "Cd", "Cd", "Te", "Te", "Te", "Zn", "Zn", "Zn", "Te", "Te", "Te", "Cd", "Cd", "Cd", "Te", "Te", "Te", "Zn", "Zn", "Zn", "Te", "Te", "Te", "Mg", "Mg", "Mg", "Te", "Te", "Mg", "Mg", "Mg", "Mg", "Mg", "Mg", "Mg", "Mg", "Mg", "Mg", "Mg", "Mg", "Mg", "Mg", "Mg", "Mg", "Mg", "Mg", "Mg", "Mg"], "cartesian_positions_angstrom": [[-5.897, 4.906, -17.994], [-2.727, 3.578, -17.848], [0.001, 1.92, -17.751], [2.757, 3.472, -17.338], [-3.356, 6.619, -17.322], [-0.533, 6.694, -16.626], [-0.076, 4.047, -15.464], [0.084, 0.303, -15.193], [-4.49, 4.652, -15.14], [2.175, 4.429, -13.686], [-2.19, 4.425, -13.595], [-6.706, 4.554, -13.457], [-2.276, 2.18, -11.899], [2.224, 2.338, -11.851], [-2.222, 6.665, -11.872], [-0.002, 2.239, -10.181], [-4.492, 6.714, -10.173], [-0.004, 6.693, -10.134], [0.004, 0.01, -8.708], [-4.479, 4.482, -8.703], [-0.014, 4.45, -8.69], [-6.707, 4.469, -7.232], [2.233, 4.466, -7.236], [-2.248, 4.469, -7.232], [-2.234, 6.702, -5.514], [-6.702, 6.702, -5.514], [-2.234, 2.234, -5.514], [-4.468, 2.234, -3.791], [-4.468, 6.702, -3.791], [0.0, 2.234, -3.791], [-4.468, 4.468, -2.326], [0.0, 0.0, -2.326], [0.0, 4.468, -2.326], [-6.702, 4.468, -0.862], [2.234, 4.468, -0.862], [-2.234, 4.468, -0.862], [-2.234, 6.702, 0.862], [-6.702, 6.702, 0.862], [-2.234, 2.234, 0.862], [-4.468, 2.234, 2.586], [-4.468, 6.702, 2.586], [0.0, 2.234, 2.586], [-4.468, 4.468, 4.05], [0.0, 0.0, 4.05], [0.0, 4.468, 4.05], [-6.702, 4.468, 5.514], [2.234, 4.468, 5.514], [-2.234, 4.468, 5.514], [-2.222, 6.7, 7.24], [-6.681, 6.702, 7.239], [-2.238, 2.236, 7.23], [0.0, 2.216, 8.933], [-4.449, 6.693, 8.962], [-4.456, 2.233, 8.966], [0.018, 4.444, 10.388], [-4.444, 8.939, 10.418], [-4.485, 4.457, 10.442], [-2.206, 4.506, 11.863], [2.251, 4.341, 11.877], [-6.712, 4.543, 11.934], [-2.187, 2.164, 13.351], [-2.567, 6.772, 13.535], [-6.428, 6.714, 13.784], [-4.432, 2.546, 15.05], [-0.046, 2.249, 15.156], [-1.554, 4.665, 15.662], [-4.287, 6.023, 15.806], [4.236, 4.466, 17.223], [-1.797, 7.533, 17.294], [1.254, 5.982, 17.481], [-6.4, 6.189, 17.883], [-0.352, 3.137, 18.083], [-3.202, 4.607, 18.158], [-3.842, 7.151, 19.661], [2.203, 4.114, 19.723], [-0.822, 5.677, 19.756], [-5.455, 4.225, 20.196], [0.504, 1.229, 20.228], [-2.456, 2.7, 20.378], [-5.913, 6.66, 22.019], [0.023, 3.744, 22.031], [-3.033, 5.231, 21.988], [-3.132, 8.322, 22.538], [2.849, 5.22, 22.634], [-0.175, 6.862, 22.532]]}}, {"contact_face": "(10-10)", "contact_strains_percent": [4.7, -3.0], "area_angstrom2": 99.8, "formula": "Cd19Mg61Te47Zn20", "electron_barrier_eV": 0.1, "hole_barrier_eV": 1.38, "interface_energy_J_per_m2": -0.62, "rough_electron_barriers_at_the_semiconductors_upper_and_lower_faces_from_the_field_in_its_middle_eV": [0.18, 0.01], "k_mesh": [4, 4, 1], "largest_force_eV_per_angstrom": 0.052, "relaxation_settled": true, "thickest_mixed_layer_angstrom": 6.7, "contact_atoms": 61, "contact_atoms_over_3.6_angstrom_from_the_semiconductors": 21, "structure_from_the_learned_potential": {"lattice_angstrom": [[4.468, 8.936, 0.0], [-8.936, 4.468, 0.0], [3.238, 3.53, 42.195]], "species": ["Cd", "Mg", "Mg", "Mg", "Mg", "Mg", "Mg", "Cd", "Mg", "Te", "Mg", "Te", "Mg", "Mg", "Mg", "Mg", "Mg", "Cd", "Te", "Te", "Te", "Te", "Cd", "Mg", "Mg", "Mg", "Mg", "Mg", "Te", "Te", "Te", "Te", "Te", "Zn", "Zn", "Zn", "Zn", "Zn", "Te", "Te", "Te", "Te", "Te", "Cd", "Cd", "Cd", "Cd", "Cd", "Te", "Te", "Te", "Te", "Te", "Zn", "Zn", "Zn", "Zn", "Zn", "Te", "Te", "Te", "Te", "Te", "Cd", "Cd", "Cd", "Cd", "Cd", "Te", "Te", "Te", "Te", "Te", "Zn", "Zn", "Zn", "Zn", "Zn", "Te", "Te", "Te", "Te", "Te", "Cd", "Cd", "Cd", "Cd", "Cd", "Te", "Te", "Te", "Te", "Te", "Zn", "Zn", "Mg", "Zn", "Mg", "Te", "Te", "Te", "Te", "Te", "Mg", "Mg", "Zn", "Mg", "Mg", "Mg", "Mg", "Zn", "Mg", "Te", "Mg", "Mg", "Mg", "Mg", "Mg", "Mg", "Mg", "Mg", "Mg", "Mg", "Mg", "Mg", "Mg", "Mg", "Mg", "Mg", "Mg", "Mg", "Mg", "Mg", "Mg", "Mg", "Mg", "Mg", "Mg", "Mg", "Mg", "Mg", "Mg", "Mg", "Mg", "Mg", "Mg", "Mg"], "cartesian_positions_angstrom": [[1.129, 9.6, -18.316], [-4.606, 8.988, -18.111], [-3.108, 12.062, -18.122], [-0.295, 6.932, -18.021], [-1.586, 3.994, -17.994], [-6.064, 6.15, -17.979], [-4.543, 3.248, -17.704], [-3.272, 6.249, -17.432], [1.43, 4.549, -16.735], [0.17, 1.967, -16.92], [2.603, 7.452, -16.994], [-3.976, 10.705, -15.85], [0.315, 9.667, -15.593], [-4.419, 7.874, -15.281], [-1.293, 6.49, -15.272], [-4.249, 4.617, -15.102], [0.102, 1.842, -14.161], [-1.72, 8.982, -13.884], [2.404, 8.993, -13.671], [-1.919, 4.201, -13.536], [-6.595, 4.646, -13.514], [2.119, 4.318, -13.599], [-4.066, 8.884, -12.454], [-2.218, 11.214, -12.022], [2.197, 6.741, -12.006], [-2.192, 6.575, -11.995], [-2.351, 2.069, -11.747], [-6.607, 6.67, -11.651], [-4.498, 11.187, -10.277], [0.007, 6.725, -10.286], [-0.11, 11.172, -10.184], [-0.028, 2.223, -10.193], [-4.336, 6.701, -10.117], [0.011, 4.5, -8.751], [-0.023, 8.919, -8.728], [-0.028, 0.02, -8.687], [-4.448, 8.999, -8.67], [-4.456, 4.409, -8.635], [-6.721, 4.466, -7.257], [2.23, 4.473, -7.274], [2.202, 8.927, -7.266], [-2.206, 4.469, -7.257], [-2.226, 8.942, -7.244], [-2.234, 11.169, -5.514], [-6.702, 6.702, -5.514], [2.234, 6.702, -5.514], [-2.234, 2.234, -5.514], [-2.234, 6.702, -5.514], [0.0, 11.169, -3.791], [-4.468, 6.702, -3.791], [-4.468, 11.169, -3.791], [0.0, 2.234, -3.791], [0.0, 6.702, -3.791], [-4.468, 4.468, -2.326], [-4.468, 8.936, -2.326], [0.0, 0.0, -2.326], [0.0, 4.468, -2.326], [0.0, 8.936, -2.326], [-6.702, 4.468, -0.862], [2.234, 4.468, -0.862], [2.234, 8.936, -0.862], [-2.234, 4.468, -0.862], [-2.234, 8.936, -0.862], [-2.234, 11.169, 0.862], [-6.702, 6.702, 0.862], [2.234, 6.702, 0.862], [-2.234, 2.234, 0.862], [-2.234, 6.702, 0.862], [0.0, 11.169, 2.586], [-4.468, 6.702, 2.586], [-4.468, 11.169, 2.586], [0.0, 2.234, 2.586], [0.0, 6.702, 2.586], [-4.468, 4.468, 4.05], [-4.468, 8.936, 4.05], [0.0, 0.0, 4.05], [0.0, 4.468, 4.05], [0.0, 8.936, 4.05], [-6.702, 4.468, 5.514], [2.234, 4.468, 5.514], [2.234, 8.936, 5.514], [-2.234, 4.468, 5.514], [-2.234, 8.936, 5.514], [-2.255, 11.167, 7.215], [-6.682, 6.711, 7.221], [2.253, 6.694, 7.219], [-2.241, 2.239, 7.218], [-2.23, 6.702, 7.21], [-0.021, 11.122, 8.95], [0.006, 2.329, 8.952], [-4.467, 11.083, 8.998], [0.005, 6.644, 8.956], [-4.449, 6.743, 8.973], [-0.032, 8.875, 10.312], [-4.415, 8.891, 10.488], [4.39, 8.959, 10.466], [0.058, 4.478, 10.491], [-4.389, 4.469, 10.553], [2.024, 8.971, 12.016], [-6.659, 8.891, 12.064], [-2.126, 8.968, 12.106], [-2.069, 4.549, 12.106], [-6.743, 4.525, 12.153], [2.054, 6.724, 13.727], [-7.422, 6.764, 13.862], [-1.138, 1.203, 14.453], [-1.674, 6.715, 13.864], [-4.236, 9.348, 14.014], [0.056, 9.917, 14.065], [-4.028, 12.355, 14.184], [-2.608, 3.268, 14.411], [-5.333, 4.072, 14.694], [-4.541, 6.771, 15.135], [2.11, 8.645, 16.316], [-0.612, 3.023, 16.266], [0.572, 5.808, 16.176], [-2.322, 10.929, 16.243], [-5.298, 10.621, 16.722], [-2.457, 5.385, 16.744], [-0.921, 8.333, 16.709], [-6.63, 7.738, 16.929], [-8.135, 4.813, 16.727], [-3.7, 2.404, 16.716], [-3.074, 9.432, 18.718], [1.439, 7.256, 18.873], [-4.482, 6.564, 18.886], [0.008, 4.362, 18.916], [-5.878, 3.718, 18.582], [-1.474, 1.34, 18.745], [-5.965, 9.168, 19.596], [-1.525, 6.91, 19.448], [-7.462, 6.151, 19.538], [-2.987, 3.914, 19.437], [-4.428, 12.151, 19.372], [-0.035, 9.932, 19.356], [-3.677, 8.078, 21.505], [0.726, 5.855, 21.596], [-5.255, 5.033, 21.438], [-0.753, 2.741, 21.406], [-2.248, 11.083, 21.325], [2.318, 8.801, 21.418], [-6.724, 7.646, 22.266], [-2.288, 5.309, 22.077], [-8.2, 4.639, 22.421], [-3.734, 2.427, 22.164], [-5.168, 10.676, 22.188], [-0.686, 8.532, 22.043]]}, "structure_relaxed_in_r2scan": {"lattice_angstrom": [[4.468, 8.936, 0.0], [-8.936, 4.468, 0.0], [3.248, 3.533, 42.251]], "species": ["Cd", "Mg", "Mg", "Mg", "Mg", "Mg", "Mg", "Cd", "Mg", "Te", "Mg", "Te", "Mg", "Mg", "Mg", "Mg", "Mg", "Cd", "Te", "Te", "Te", "Te", "Cd", "Mg", "Mg", "Mg", "Mg", "Mg", "Te", "Te", "Te", "Te", "Te", "Zn", "Zn", "Zn", "Zn", "Zn", "Te", "Te", "Te", "Te", "Te", "Cd", "Cd", "Cd", "Cd", "Cd", "Te", "Te", "Te", "Te", "Te", "Zn", "Zn", "Zn", "Zn", "Zn", "Te", "Te", "Te", "Te", "Te", "Cd", "Cd", "Cd", "Cd", "Cd", "Te", "Te", "Te", "Te", "Te", "Zn", "Zn", "Zn", "Zn", "Zn", "Te", "Te", "Te", "Te", "Te", "Cd", "Cd", "Cd", "Cd", "Cd", "Te", "Te", "Te", "Te", "Te", "Zn", "Zn", "Mg", "Zn", "Mg", "Te", "Te", "Te", "Te", "Te", "Mg", "Mg", "Zn", "Mg", "Mg", "Mg", "Mg", "Zn", "Mg", "Te", "Mg", "Mg", "Mg", "Mg", "Mg", "Mg", "Mg", "Mg", "Mg", "Mg", "Mg", "Mg", "Mg", "Mg", "Mg", "Mg", "Mg", "Mg", "Mg", "Mg", "Mg", "Mg", "Mg", "Mg", "Mg", "Mg", "Mg", "Mg", "Mg", "Mg", "Mg", "Mg", "Mg", "Mg"], "cartesian_positions_angstrom": [[1.102, 9.597, -18.336], [-4.619, 8.967, -18.116], [-3.125, 11.944, -18.109], [-0.311, 6.941, -18.012], [-1.606, 3.96, -18.029], [-6.115, 6.141, -17.985], [-4.587, 3.256, -17.712], [-3.29, 6.228, -17.441], [1.427, 4.587, -16.751], [0.176, 2.036, -16.852], [2.62, 7.432, -17.062], [-4.012, 10.63, -15.807], [0.378, 9.755, -15.57], [-4.45, 7.797, -15.283], [-1.339, 6.457, -15.256], [-4.232, 4.528, -15.11], [0.104, 1.843, -14.104], [-1.697, 8.981, -13.914], [2.426, 8.977, -13.623], [-1.898, 4.162, -13.513], [-6.575, 4.682, -13.488], [2.142, 4.326, -13.528], [-4.02, 8.885, -12.478], [-2.198, 11.211, -12.084], [2.221, 6.737, -11.98], [-2.21, 6.574, -12.071], [-2.362, 2.054, -11.733], [-6.593, 6.676, -11.62], [-4.472, 11.223, -10.236], [-0.019, 6.726, -10.287], [-0.121, 11.173, -10.157], [-0.032, 2.226, -10.159], [-4.315, 6.693, -10.088], [0.008, 4.513, -8.758], [-0.035, 8.913, -8.74], [-0.044, 0.016, -8.675], [-4.447, 9.01, -8.694], [-4.463, 4.413, -8.632], [-6.727, 4.467, -7.229], [2.236, 4.475, -7.26], [2.184, 8.935, -7.237], [-2.2, 4.469, -7.236], [-2.232, 8.941, -7.226], [-2.234, 11.169, -5.514], [-6.702, 6.702, -5.514], [2.234, 6.702, -5.514], [-2.234, 2.234, -5.514], [-2.234, 6.702, -5.514], [0.0, 11.169, -3.791], [-4.468, 6.702, -3.791], [-4.468, 11.169, -3.791], [0.0, 2.234, -3.791], [0.0, 6.702, -3.791], [-4.468, 4.468, -2.326], [-4.468, 8.936, -2.326], [0.0, 0.0, -2.326], [0.0, 4.468, -2.326], [0.0, 8.936, -2.326], [-6.702, 4.468, -0.862], [2.234, 4.468, -0.862], [2.234, 8.936, -0.862], [-2.234, 4.468, -0.862], [-2.234, 8.936, -0.862], [-2.234, 11.169, 0.862], [-6.702, 6.702, 0.862], [2.234, 6.702, 0.862], [-2.234, 2.234, 0.862], [-2.234, 6.702, 0.862], [0.0, 11.169, 2.586], [-4.468, 6.702, 2.586], [-4.468, 11.169, 2.586], [0.0, 2.234, 2.586], [0.0, 6.702, 2.586], [-4.468, 4.468, 4.05], [-4.468, 8.936, 4.05], [0.0, 0.0, 4.05], [0.0, 4.468, 4.05], [0.0, 8.936, 4.05], [-6.702, 4.468, 5.514], [2.234, 4.468, 5.514], [2.234, 8.936, 5.514], [-2.234, 4.468, 5.514], [-2.234, 8.936, 5.514], [-2.27, 11.168, 7.233], [-6.692, 6.712, 7.242], [2.248, 6.694, 7.252], [-2.249, 2.236, 7.242], [-2.241, 6.698, 7.229], [-0.036, 11.126, 8.934], [0.0, 2.332, 8.94], [-4.466, 11.074, 8.994], [-0.013, 6.637, 8.94], [-4.456, 6.739, 8.958], [-0.085, 8.874, 10.311], [-4.418, 8.874, 10.52], [4.397, 8.959, 10.484], [0.052, 4.48, 10.514], [-4.399, 4.467, 10.575], [2.001, 8.926, 11.915], [-6.661, 8.877, 12.038], [-2.138, 8.969, 12.101], [-2.08, 4.569, 12.088], [-6.748, 4.535, 12.135], [2.037, 6.736, 13.702], [-7.474, 6.755, 13.887], [-1.198, 1.218, 14.273], [-1.62, 6.706, 13.891], [-4.237, 9.388, 14.038], [0.129, 9.919, 14.085], [-4.048, 12.4, 14.214], [-2.635, 3.294, 14.405], [-5.324, 4.085, 14.69], [-4.529, 6.799, 15.11], [2.188, 8.68, 16.264], [-0.607, 2.982, 16.194], [0.588, 5.807, 16.133], [-2.306, 10.916, 16.234], [-5.284, 10.61, 16.76], [-2.452, 5.358, 16.719], [-0.882, 8.355, 16.765], [-6.633, 7.745, 16.905], [-8.072, 4.839, 16.795], [-3.688, 2.414, 16.747], [-3.061, 9.441, 18.724], [1.451, 7.264, 18.843], [-4.472, 6.539, 18.849], [0.006, 4.344, 18.854], [-5.884, 3.681, 18.638], [-1.447, 1.374, 18.743], [-5.958, 9.155, 19.602], [-1.537, 6.902, 19.477], [-7.432, 6.162, 19.568], [-2.983, 3.928, 19.462], [-4.42, 12.149, 19.394], [-0.03, 9.94, 19.425], [-3.682, 8.043, 21.537], [0.727, 5.834, 21.601], [-5.251, 5.041, 21.461], [-0.737, 2.747, 21.434], [-2.268, 11.074, 21.367], [2.318, 8.801, 21.477], [-6.679, 7.656, 22.357], [-2.293, 5.316, 22.126], [-8.202, 4.637, 22.474], [-3.731, 2.428, 22.242], [-5.165, 10.675, 22.224], [-0.689, 8.536, 22.113]]}}, {"contact_face": "(10-10)", "contact_strains_percent": [2.2, -0.7], "area_angstrom2": 99.8, "formula": "Cd20Mg55Te47Zn18", "electron_barrier_eV": 0.32, "hole_barrier_eV": 1.15, "interface_energy_J_per_m2": -0.52, "k_mesh": [4, 2, 1], "largest_force_eV_per_angstrom": 0.056, "relaxation_settled": true, "thickest_mixed_layer_angstrom": 5.0, "contact_atoms": 55, "contact_atoms_over_3.6_angstrom_from_the_semiconductors": 31, "structure_from_the_learned_potential": {"lattice_angstrom": [[4.468, 4.468, 0.0], [-13.403, 8.936, 0.0], [-1.941, 1.492, 41.282]], "species": ["Mg", "Mg", "Mg", "Mg", "Mg", "Mg", "Mg", "Mg", "Mg", "Te", "Te", "Mg", "Mg", "Mg", "Mg", "Cd", "Mg", "Te", "Te", "Te", "Te", "Te", "Cd", "Cd", "Mg", "Cd", "Cd", "Te", "Te", "Te", "Te", "Te", "Zn", "Zn", "Zn", "Zn", "Zn", "Te", "Te", "Te", "Te", "Te", "Cd", "Cd", "Cd", "Cd", "Cd", "Te", "Te", "Te", "Te", "Te", "Zn", "Zn", "Zn", "Zn", "Zn", "Te", "Te", "Te", "Te", "Te", "Cd", "Cd", "Cd", "Cd", "Cd", "Te", "Te", "Te", "Te", "Te", "Zn", "Zn", "Zn", "Zn", "Zn", "Te", "Te", "Te", "Te", "Te", "Cd", "Cd", "Cd", "Cd", "Cd", "Te", "Te", "Te", "Te", "Te", "Zn", "Zn", "Zn", "Mg", "Mg", "Te", "Te", "Te", "Te", "Te", "Mg", "Mg", "Mg", "Mg", "Mg", "Mg", "Mg", "Mg", "Mg", "Mg", "Mg", "Mg", "Mg", "Mg", "Mg", "Mg", "Mg", "Mg", "Mg", "Mg", "Mg", "Mg", "Mg", "Mg", "Mg", "Mg", "Mg", "Mg", "Mg", "Mg", "Mg", "Mg", "Mg", "Mg", "Mg", "Mg", "Mg", "Mg"], "cartesian_positions_angstrom": [[-8.847, 8.497, -18.538], [-5.579, 4.004, -18.293], [2.508, 4.532, -18.166], [-3.467, 6.311, -18.139], [-6.488, 10.501, -18.237], [0.179, 2.306, -18.062], [-0.445, 5.309, -17.832], [-6.311, 6.921, -17.324], [-2.738, 3.056, -17.331], [-9.013, 11.168, -16.973], [-8.972, 6.698, -16.334], [-0.064, 0.292, -15.476], [-4.415, 5.067, -15.39], [-4.341, 8.471, -15.362], [0.043, 4.009, -15.259], [-1.606, 6.907, -15.884], [-8.969, 9.147, -14.953], [-2.147, 8.925, -13.61], [-2.253, 4.408, -13.635], [2.262, 4.496, -13.662], [-11.356, 9.046, -13.626], [-6.571, 8.952, -13.606], [-6.716, 6.759, -11.841], [-6.71, 11.242, -11.914], [-2.274, 2.198, -11.894], [-2.164, 6.66, -11.852], [2.212, 2.303, -11.84], [-4.445, 6.688, -10.185], [-0.067, 2.252, -10.195], [-8.963, 6.712, -10.174], [-8.935, 11.174, -10.177], [0.051, 6.69, -10.155], [-4.472, 8.928, -8.71], [-0.007, 0.015, -8.713], [-8.94, 8.945, -8.692], [-4.467, 4.467, -8.69], [-0.008, 4.454, -8.682], [-11.182, 8.939, -7.255], [-2.241, 8.937, -7.256], [-6.702, 8.936, -7.253], [2.231, 4.463, -7.248], [-2.241, 4.471, -7.238], [-6.702, 11.169, -5.514], [-2.234, 6.702, -5.514], [-6.702, 6.702, -5.514], [-11.169, 11.169, -5.514], [-2.234, 2.234, -5.514], [-8.936, 6.702, -3.791], [0.0, 6.702, -3.791], [-4.468, 6.702, -3.791], [-8.936, 11.169, -3.791], [0.0, 2.234, -3.791], [-8.936, 8.936, -2.326], [-4.468, 4.468, -2.326], [-4.468, 8.936, -2.326], [0.0, 0.0, -2.326], [0.0, 4.468, -2.326], [-11.169, 8.936, -0.862], [-2.234, 8.936, -0.862], [-6.702, 8.936, -0.862], [2.234, 4.468, -0.862], [-2.234, 4.468, -0.862], [-6.702, 11.169, 0.862], [-2.234, 6.702, 0.862], [-6.702, 6.702, 0.862], [-11.169, 11.169, 0.862], [-2.234, 2.234, 0.862], [-8.936, 6.702, 2.586], [0.0, 6.702, 2.586], [-4.468, 6.702, 2.586], [-8.936, 11.169, 2.586], [0.0, 2.234, 2.586], [-8.936, 8.936, 4.05], [-4.468, 4.468, 4.05], [-4.468, 8.936, 4.05], [0.0, 0.0, 4.05], [0.0, 4.468, 4.05], [-11.169, 8.936, 5.514], [-2.234, 8.936, 5.514], [-6.702, 8.936, 5.514], [2.234, 4.468, 5.514], [-2.234, 4.468, 5.514], [-6.79, 11.177, 7.213], [-2.146, 6.698, 7.197], [-6.707, 6.702, 7.213], [-11.169, 11.162, 7.242], [-2.192, 2.242, 7.24], [-4.416, 6.693, 8.876], [-8.99, 6.691, 8.901], [0.032, 6.712, 8.988], [0.021, 2.214, 9.018], [-8.961, 11.147, 9.045], [-4.518, 4.496, 10.333], [-4.476, 8.91, 10.302], [-8.842, 8.882, 10.374], [0.085, 4.46, 10.671], [4.364, 4.48, 10.725], [-6.738, 4.699, 11.823], [-6.641, 8.656, 11.88], [-2.399, 4.341, 12.025], [-10.994, 8.97, 12.104], [2.194, 4.574, 12.556], [-5.774, 10.942, 13.094], [-2.729, 6.826, 13.126], [-6.569, 6.609, 14.123], [-2.88, 2.654, 14.352], [-10.23, 10.301, 14.572], [-0.734, 4.984, 14.796], [-8.003, 12.562, 14.706], [-4.309, 8.804, 14.959], [2.335, 4.269, 15.552], [-7.264, 9.641, 15.623], [-1.33, 7.928, 15.665], [0.077, 2.069, 15.671], [-3.784, 5.809, 15.735], [-9.327, 7.306, 15.781], [-1.807, 3.882, 17.466], [-5.536, 7.692, 17.523], [-9.168, 11.45, 17.347], [0.502, 6.097, 17.472], [-7.631, 5.383, 17.577], [-11.369, 9.19, 17.356], [1.173, 3.191, 18.392], [-2.51, 6.858, 18.383], [-6.186, 10.666, 18.436], [-1.008, 0.922, 18.395], [-4.728, 4.628, 18.397], [-8.413, 8.454, 18.447], [-0.654, 4.993, 20.396], [-4.358, 8.805, 20.338], [-7.96, 12.631, 20.16], [-2.86, 2.726, 20.31], [-6.595, 6.623, 20.282], [-10.217, 10.405, 19.972], [2.388, 4.201, 21.191], [-1.359, 8.043, 21.022], [-9.581, 7.312, 21.207], [0.085, 2.012, 21.185], [-3.684, 5.731, 21.075], [-7.432, 9.612, 21.271]]}, "structure_relaxed_in_r2scan": {"lattice_angstrom": [[4.468, 4.468, 0.0], [-13.403, 8.936, 0.0], [-1.976, 1.514, 41.25]], "species": ["Mg", "Mg", "Mg", "Mg", "Mg", "Mg", "Mg", "Mg", "Mg", "Te", "Te", "Mg", "Mg", "Mg", "Mg", "Cd", "Mg", "Te", "Te", "Te", "Te", "Te", "Cd", "Cd", "Mg", "Cd", "Cd", "Te", "Te", "Te", "Te", "Te", "Zn", "Zn", "Zn", "Zn", "Zn", "Te", "Te", "Te", "Te", "Te", "Cd", "Cd", "Cd", "Cd", "Cd", "Te", "Te", "Te", "Te", "Te", "Zn", "Zn", "Zn", "Zn", "Zn", "Te", "Te", "Te", "Te", "Te", "Cd", "Cd", "Cd", "Cd", "Cd", "Te", "Te", "Te", "Te", "Te", "Zn", "Zn", "Zn", "Zn", "Zn", "Te", "Te", "Te", "Te", "Te", "Cd", "Cd", "Cd", "Cd", "Cd", "Te", "Te", "Te", "Te", "Te", "Zn", "Zn", "Zn", "Mg", "Mg", "Te", "Te", "Te", "Te", "Te", "Mg", "Mg", "Mg", "Mg", "Mg", "Mg", "Mg", "Mg", "Mg", "Mg", "Mg", "Mg", "Mg", "Mg", "Mg", "Mg", "Mg", "Mg", "Mg", "Mg", "Mg", "Mg", "Mg", "Mg", "Mg", "Mg", "Mg", "Mg", "Mg", "Mg", "Mg", "Mg", "Mg", "Mg", "Mg", "Mg", "Mg", "Mg"], "cartesian_positions_angstrom": [[-8.881, 8.49, -18.505], [-5.602, 3.992, -18.308], [2.536, 4.49, -18.165], [-3.474, 6.258, -18.164], [-6.471, 10.459, -18.195], [0.182, 2.308, -18.055], [-0.411, 5.284, -17.863], [-6.325, 6.939, -17.353], [-2.748, 3.109, -17.429], [-8.968, 11.172, -16.899], [-8.958, 6.725, -16.283], [-0.084, 0.325, -15.486], [-4.428, 5.047, -15.438], [-4.33, 8.456, -15.437], [0.038, 4.069, -15.294], [-1.612, 6.854, -15.914], [-8.967, 9.168, -14.914], [-2.144, 8.907, -13.62], [-2.272, 4.394, -13.628], [2.241, 4.51, -13.628], [-11.361, 9.047, -13.587], [-6.547, 8.948, -13.595], [-6.719, 6.744, -11.871], [-6.701, 11.224, -11.927], [-2.282, 2.206, -11.893], [-2.165, 6.65, -11.881], [2.21, 2.316, -11.847], [-4.442, 6.693, -10.183], [-0.067, 2.249, -10.175], [-8.95, 6.716, -10.165], [-8.931, 11.173, -10.17], [0.038, 6.687, -10.137], [-4.468, 8.928, -8.719], [-0.004, 0.01, -8.716], [-8.936, 8.947, -8.698], [-4.47, 4.473, -8.701], [-0.011, 4.451, -8.682], [-11.176, 8.939, -7.241], [-2.238, 8.938, -7.244], [-6.697, 8.935, -7.242], [2.233, 4.464, -7.235], [-2.244, 4.47, -7.226], [-6.702, 11.169, -5.514], [-2.234, 6.702, -5.514], [-6.702, 6.702, -5.514], [-11.169, 11.169, -5.514], [-2.234, 2.234, -5.514], [-8.936, 6.702, -3.791], [0.0, 6.702, -3.791], [-4.468, 6.702, -3.791], [-8.936, 11.169, -3.791], [0.0, 2.234, -3.791], [-8.936, 8.936, -2.326], [-4.468, 4.468, -2.326], [-4.468, 8.936, -2.326], [0.0, 0.0, -2.326], [0.0, 4.468, -2.326], [-11.169, 8.936, -0.862], [-2.234, 8.936, -0.862], [-6.702, 8.936, -0.862], [2.234, 4.468, -0.862], [-2.234, 4.468, -0.862], [-6.702, 11.169, 0.862], [-2.234, 6.702, 0.862], [-6.702, 6.702, 0.862], [-11.169, 11.169, 0.862], [-2.234, 2.234, 0.862], [-8.936, 6.702, 2.586], [0.0, 6.702, 2.586], [-4.468, 6.702, 2.586], [-8.936, 11.169, 2.586], [0.0, 2.234, 2.586], [-8.936, 8.936, 4.05], [-4.468, 4.468, 4.05], [-4.468, 8.936, 4.05], [0.0, 0.0, 4.05], [0.0, 4.468, 4.05], [-11.169, 8.936, 5.514], [-2.234, 8.936, 5.514], [-6.702, 8.936, 5.514], [2.234, 4.468, 5.514], [-2.234, 4.468, 5.514], [-6.77, 11.175, 7.236], [-2.16, 6.697, 7.216], [-6.704, 6.701, 7.239], [-11.16, 11.16, 7.258], [-2.198, 2.242, 7.256], [-4.416, 6.708, 8.882], [-8.975, 6.695, 8.908], [0.028, 6.725, 8.969], [0.024, 2.22, 8.993], [-8.949, 11.152, 9.028], [-4.524, 4.504, 10.353], [-4.465, 8.919, 10.342], [-8.828, 8.896, 10.398], [0.095, 4.467, 10.667], [4.373, 4.49, 10.733], [-6.724, 4.7, 11.842], [-6.623, 8.673, 11.884], [-2.39, 4.338, 11.999], [-10.977, 8.996, 12.089], [2.197, 4.579, 12.505], [-5.81, 10.969, 13.122], [-2.68, 6.81, 13.143], [-6.595, 6.601, 14.222], [-2.878, 2.679, 14.383], [-10.247, 10.263, 14.621], [-0.717, 4.982, 14.811], [-8.013, 12.538, 14.787], [-4.318, 8.8, 14.94], [2.328, 4.265, 15.541], [-7.294, 9.584, 15.662], [-1.313, 7.953, 15.669], [0.067, 2.069, 15.694], [-3.755, 5.789, 15.734], [-9.386, 7.296, 15.805], [-1.804, 3.863, 17.49], [-5.532, 7.678, 17.518], [-9.179, 11.451, 17.413], [0.516, 6.094, 17.494], [-7.632, 5.4, 17.558], [-11.382, 9.196, 17.4], [1.173, 3.187, 18.399], [-2.508, 6.866, 18.367], [-6.213, 10.661, 18.425], [-1.02, 0.923, 18.401], [-4.723, 4.616, 18.369], [-8.416, 8.45, 18.439], [-0.641, 4.988, 20.366], [-4.382, 8.814, 20.302], [-7.991, 12.634, 20.149], [-2.859, 2.711, 20.306], [-6.598, 6.618, 20.263], [-10.22, 10.382, 19.985], [2.396, 4.197, 21.184], [-1.359, 8.041, 20.996], [-9.597, 7.321, 21.158], [0.074, 2.02, 21.166], [-3.677, 5.734, 21.029], [-7.425, 9.622, 21.222]]}}, {"contact_face": "(0001)", "contact_strains_percent": [-0.7, -4.5], "area_angstrom2": 99.8, "formula": "Cd19Mg67Te48Zn20", "electron_barrier_eV": 0.31, "hole_barrier_eV": 1.17, "interface_energy_J_per_m2": -0.4, "rough_electron_barriers_at_the_semiconductors_upper_and_lower_faces_from_the_field_in_its_middle_eV": [0.22, 0.39], "k_mesh": [4, 2, 1], "largest_force_eV_per_angstrom": 0.092, "relaxation_settled": true, "thickest_mixed_layer_angstrom": 4.7, "contact_atoms": 67, "contact_atoms_over_3.6_angstrom_from_the_semiconductors": 36, "structure_from_the_learned_potential": {"lattice_angstrom": [[4.468, 4.468, 0.0], [-13.403, 8.936, 0.0], [-5.136, 0.936, 43.38]], "species": ["Mg", "Mg", "Mg", "Mg", "Mg", "Mg", "Mg", "Mg", "Mg", "Mg", "Mg", "Mg", "Te", "Te", "Mg", "Mg", "Mg", "Mg", "Mg", "Mg", "Mg", "Mg", "Cd", "Cd", "Mg", "Te", "Te", "Te", "Te", "Mg", "Mg", "Mg", "Cd", "Cd", "Te", "Te", "Te", "Te", "Te", "Zn", "Zn", "Zn", "Zn", "Zn", "Te", "Te", "Te", "Te", "Te", "Cd", "Cd", "Cd", "Cd", "Cd", "Te", "Te", "Te", "Te", "Te", "Zn", "Zn", "Zn", "Zn", "Zn", "Te", "Te", "Te", "Te", "Te", "Cd", "Cd", "Cd", "Cd", "Cd", "Te", "Te", "Te", "Te", "Te", "Zn", "Zn", "Zn", "Zn", "Zn", "Te", "Te", "Te", "Te", "Te", "Cd", "Cd", "Cd", "Cd", "Cd", "Te", "Te", "Te", "Te", "Te", "Zn", "Zn", "Zn", "Zn", "Zn", "Te", "Te", "Te", "Te", "Te", "Mg", "Mg", "Mg", "Mg", "Mg", "Mg", "Mg", "Te", "Te", "Mg", "Mg", "Mg", "Mg", "Mg", "Mg", "Mg", "Mg", "Mg", "Mg", "Mg", "Mg", "Mg", "Mg", "Mg", "Mg", "Mg", "Mg", "Mg", "Mg", "Mg", "Mg", "Mg", "Mg", "Mg", "Mg", "Mg", "Mg", "Mg", "Mg", "Mg", "Mg", "Mg", "Mg", "Mg", "Mg"], "cartesian_positions_angstrom": [[-0.883, 3.03, -19.133], [-5.342, 9.727, -19.011], [-10.556, 8.268, -18.876], [2.126, 2.289, -18.904], [-1.596, 5.981, -18.968], [1.355, 5.285, -18.938], [-2.345, 8.944, -18.871], [-3.842, 3.797, -18.922], [4.316, 4.466, -18.844], [-4.584, 6.779, -18.835], [-7.481, 7.525, -18.724], [-8.344, 10.499, -18.419], [-9.369, 6.955, -16.537], [0.279, 1.924, -16.584], [-1.926, 4.036, -16.486], [-2.775, 7.069, -16.315], [0.201, 6.502, -16.332], [-5.695, 8.604, -16.237], [-5.313, 5.2, -16.263], [2.48, 3.921, -16.236], [-7.728, 12.407, -15.948], [-9.014, 9.522, -15.166], [-4.376, 7.048, -14.002], [-0.758, 4.822, -13.995], [-3.602, 4.207, -13.941], [-6.481, 4.369, -13.608], [-6.716, 8.926, -13.546], [-11.225, 9.012, -13.5], [2.122, 4.591, -13.497], [-6.658, 11.216, -11.886], [-2.138, 2.426, -11.826], [2.209, 2.334, -11.844], [-6.788, 6.566, -11.806], [-2.302, 5.917, -11.825], [-0.0, 6.714, -10.25], [-8.92, 11.18, -10.243], [-4.482, 6.699, -10.151], [0.03, 2.263, -10.151], [-9.0, 6.693, -10.136], [-8.934, 13.386, -8.715], [-8.944, 8.979, -8.717], [-4.498, 4.445, -8.704], [0.026, 4.516, -8.694], [-4.47, 8.933, -8.664], [-11.171, 8.938, -7.255], [-2.243, 8.935, -7.234], [-6.723, 8.933, -7.248], [2.251, 4.469, -7.242], [-2.24, 4.474, -7.264], [-6.702, 11.169, -5.514], [-2.234, 6.702, -5.514], [-6.702, 6.702, -5.514], [-11.169, 11.169, -5.514], [-2.234, 2.234, -5.514], [-8.936, 6.702, -3.791], [0.0, 6.702, -3.791], [-4.468, 6.702, -3.791], [-8.936, 11.169, -3.791], [0.0, 2.234, -3.791], [-8.936, 8.936, -2.326], [-4.468, 4.468, -2.326], [-4.468, 8.936, -2.326], [0.0, 0.0, -2.326], [0.0, 4.468, -2.326], [-11.169, 8.936, -0.862], [-2.234, 8.936, -0.862], [-6.702, 8.936, -0.862], [2.234, 4.468, -0.862], [-2.234, 4.468, -0.862], [-6.702, 11.169, 0.862], [-2.234, 6.702, 0.862], [-6.702, 6.702, 0.862], [-11.169, 11.169, 0.862], [-2.234, 2.234, 0.862], [-8.936, 6.702, 2.586], [0.0, 6.702, 2.586], [-4.468, 6.702, 2.586], [-8.936, 11.169, 2.586], [0.0, 2.234, 2.586], [-8.936, 8.936, 4.05], [-4.468, 4.468, 4.05], [-4.468, 8.936, 4.05], [0.0, 0.0, 4.05], [0.0, 4.468, 4.05], [-11.169, 8.936, 5.514], [-2.234, 8.936, 5.514], [-6.702, 8.936, 5.514], [2.234, 4.468, 5.514], [-2.234, 4.468, 5.514], [-6.693, 11.169, 7.221], [-2.199, 6.703, 7.211], [-6.707, 6.702, 7.216], [-11.178, 11.174, 7.207], [-2.226, 2.23, 7.221], [-4.449, 6.712, 8.926], [-8.95, 11.206, 8.945], [0.009, 2.191, 8.975], [-8.931, 6.693, 8.981], [0.013, 6.657, 8.984], [-8.894, 8.978, 10.338], [-4.456, 4.487, 10.34], [0.078, 4.401, 10.406], [-4.567, 8.902, 10.404], [-13.356, 8.929, 10.46], [-2.186, 8.88, 11.885], [-6.774, 9.001, 11.9], [2.277, 4.352, 11.956], [-2.274, 4.338, 11.929], [-11.097, 8.798, 12.004], [-7.254, 6.743, 13.506], [-1.818, 6.556, 13.639], [-10.767, 11.07, 13.714], [-2.77, 2.01, 13.709], [-5.924, 10.96, 13.808], [-4.494, 4.514, 13.874], [-8.373, 12.94, 14.317], [-4.565, 7.269, 14.422], [-0.066, 2.381, 14.571], [-9.194, 9.351, 16.158], [-0.161, 7.096, 16.266], [-8.473, 6.407, 16.39], [-6.26, 8.65, 16.525], [0.597, 4.198, 16.701], [-2.44, 4.855, 16.601], [-6.951, 11.58, 16.655], [-9.904, 12.221, 16.82], [-5.458, 5.608, 16.692], [-3.054, 7.916, 16.717], [-1.744, 1.808, 16.856], [-12.064, 10.028, 16.878], [-1.498, 8.426, 19.278], [-3.021, 3.22, 19.234], [-3.754, 6.209, 19.202], [-0.769, 5.466, 19.188], [2.197, 4.686, 19.423], [-8.236, 12.88, 19.37], [-9.72, 7.709, 19.147], [-0.043, 2.492, 19.371], [-10.47, 10.648, 19.38], [-7.532, 9.923, 19.197], [-4.532, 9.2, 19.112], [-6.753, 6.952, 19.147], [-0.217, 7.1, 21.841], [-1.703, 1.942, 22.006], [-2.47, 4.911, 21.833], [0.503, 4.122, 22.011], [-9.895, 12.357, 21.956], [-6.927, 11.601, 21.923], [-8.426, 6.382, 21.783], [-12.179, 10.108, 21.956], [-9.165, 9.345, 21.864], [-6.19, 8.63, 21.805], [-3.236, 7.88, 21.775], [-5.436, 5.661, 21.786]]}, "structure_relaxed_in_r2scan": {"lattice_angstrom": [[4.468, 4.468, 0.0], [-13.403, 8.936, 0.0], [-5.184, 0.956, 43.327]], "species": ["Mg", "Mg", "Mg", "Mg", "Mg", "Mg", "Mg", "Mg", "Mg", "Mg", "Mg", "Mg", "Te", "Te", "Mg", "Mg", "Mg", "Mg", "Mg", "Mg", "Mg", "Mg", "Cd", "Cd", "Mg", "Te", "Te", "Te", "Te", "Mg", "Mg", "Mg", "Cd", "Cd", "Te", "Te", "Te", "Te", "Te", "Zn", "Zn", "Zn", "Zn", "Zn", "Te", "Te", "Te", "Te", "Te", "Cd", "Cd", "Cd", "Cd", "Cd", "Te", "Te", "Te", "Te", "Te", "Zn", "Zn", "Zn", "Zn", "Zn", "Te", "Te", "Te", "Te", "Te", "Cd", "Cd", "Cd", "Cd", "Cd", "Te", "Te", "Te", "Te", "Te", "Zn", "Zn", "Zn", "Zn", "Zn", "Te", "Te", "Te", "Te", "Te", "Cd", "Cd", "Cd", "Cd", "Cd", "Te", "Te", "Te", "Te", "Te", "Zn", "Zn", "Zn", "Zn", "Zn", "Te", "Te", "Te", "Te", "Te", "Mg", "Mg", "Mg", "Mg", "Mg", "Mg", "Mg", "Te", "Te", "Mg", "Mg", "Mg", "Mg", "Mg", "Mg", "Mg", "Mg", "Mg", "Mg", "Mg", "Mg", "Mg", "Mg", "Mg", "Mg", "Mg", "Mg", "Mg", "Mg", "Mg", "Mg", "Mg", "Mg", "Mg", "Mg", "Mg", "Mg", "Mg", "Mg", "Mg", "Mg", "Mg", "Mg", "Mg", "Mg"], "cartesian_positions_angstrom": [[-0.855, 3.021, -19.078], [-5.303, 9.727, -18.96], [-10.535, 8.245, -18.836], [2.129, 2.296, -18.857], [-1.597, 5.991, -18.973], [1.358, 5.287, -18.898], [-2.31, 8.933, -18.909], [-3.839, 3.797, -18.948], [4.331, 4.47, -18.818], [-4.555, 6.763, -18.891], [-7.491, 7.5, -18.73], [-8.308, 10.471, -18.522], [-9.339, 6.939, -16.479], [0.248, 1.913, -16.545], [-1.961, 4.054, -16.484], [-2.82, 7.199, -16.348], [0.158, 6.511, -16.336], [-5.774, 8.56, -16.221], [-5.291, 5.227, -16.308], [2.49, 3.968, -16.228], [-7.734, 12.327, -15.961], [-9.019, 9.555, -15.159], [-4.352, 6.951, -13.976], [-0.736, 4.71, -14.014], [-3.611, 4.168, -13.928], [-6.48, 4.463, -13.676], [-6.708, 8.949, -13.524], [-11.238, 9.001, -13.503], [2.138, 4.516, -13.462], [-6.642, 11.23, -11.896], [-2.12, 2.364, -11.877], [2.204, 2.281, -11.844], [-6.775, 6.614, -11.812], [-2.336, 6.075, -11.957], [-0.015, 6.718, -10.277], [-8.914, 11.172, -10.226], [-4.483, 6.71, -10.108], [0.014, 2.252, -10.133], [-8.988, 6.692, -10.115], [-8.941, 13.381, -8.714], [-8.942, 8.975, -8.714], [-4.498, 4.441, -8.722], [0.013, 4.528, -8.722], [-4.478, 8.925, -8.652], [-11.174, 8.939, -7.24], [-2.236, 8.93, -7.219], [-6.727, 8.937, -7.222], [2.236, 4.473, -7.236], [-2.238, 4.471, -7.252], [-6.702, 11.169, -5.514], [-2.234, 6.702, -5.514], [-6.702, 6.702, -5.514], [-11.169, 11.169, -5.514], [-2.234, 2.234, -5.514], [-8.936, 6.702, -3.791], [0.0, 6.702, -3.791], [-4.468, 6.702, -3.791], [-8.936, 11.169, -3.791], [0.0, 2.234, -3.791], [-8.936, 8.936, -2.326], [-4.468, 4.468, -2.326], [-4.468, 8.936, -2.326], [0.0, 0.0, -2.326], [0.0, 4.468, -2.326], [-11.169, 8.936, -0.862], [-2.234, 8.936, -0.862], [-6.702, 8.936, -0.862], [2.234, 4.468, -0.862], [-2.234, 4.468, -0.862], [-6.702, 11.169, 0.862], [-2.234, 6.702, 0.862], [-6.702, 6.702, 0.862], [-11.169, 11.169, 0.862], [-2.234, 2.234, 0.862], [-8.936, 6.702, 2.586], [0.0, 6.702, 2.586], [-4.468, 6.702, 2.586], [-8.936, 11.169, 2.586], [0.0, 2.234, 2.586], [-8.936, 8.936, 4.05], [-4.468, 4.468, 4.05], [-4.468, 8.936, 4.05], [0.0, 0.0, 4.05], [0.0, 4.468, 4.05], [-11.169, 8.936, 5.514], [-2.234, 8.936, 5.514], [-6.702, 8.936, 5.514], [2.234, 4.468, 5.514], [-2.234, 4.468, 5.514], [-6.686, 11.168, 7.242], [-2.192, 6.701, 7.236], [-6.704, 6.7, 7.236], [-11.181, 11.172, 7.227], [-2.239, 2.229, 7.245], [-4.447, 6.719, 8.925], [-8.944, 11.22, 8.93], [0.005, 2.198, 8.964], [-8.923, 6.696, 8.973], [0.015, 6.669, 8.993], [-8.889, 8.995, 10.339], [-4.453, 4.508, 10.38], [0.072, 4.402, 10.434], [-4.552, 8.907, 10.435], [-13.346, 8.945, 10.484], [-2.182, 8.876, 11.884], [-6.772, 9.004, 11.884], [2.288, 4.336, 11.943], [-2.265, 4.338, 11.934], [-11.074, 8.816, 11.977], [-7.271, 6.734, 13.527], [-1.798, 6.539, 13.698], [-10.714, 11.056, 13.767], [-2.808, 1.953, 13.745], [-5.944, 10.965, 13.833], [-4.478, 4.478, 13.952], [-8.378, 12.956, 14.308], [-4.593, 7.268, 14.394], [-0.04, 2.386, 14.509], [-9.187, 9.348, 16.313], [-0.161, 7.085, 16.335], [-8.466, 6.397, 16.398], [-6.24, 8.644, 16.558], [0.608, 4.176, 16.68], [-2.421, 4.842, 16.66], [-6.958, 11.583, 16.665], [-9.91, 12.24, 16.815], [-5.447, 5.615, 16.71], [-3.082, 7.897, 16.709], [-1.706, 1.798, 16.819], [-12.071, 10.043, 16.863], [-1.509, 8.424, 19.304], [-3.037, 3.213, 19.242], [-3.754, 6.198, 19.22], [-0.769, 5.469, 19.204], [2.181, 4.694, 19.436], [-8.241, 12.894, 19.34], [-9.734, 7.715, 19.143], [-0.054, 2.498, 19.355], [-10.488, 10.644, 19.345], [-7.545, 9.931, 19.184], [-4.535, 9.203, 19.114], [-6.766, 6.958, 19.139], [-0.224, 7.113, 21.828], [-1.707, 1.951, 21.978], [-2.475, 4.907, 21.801], [0.485, 4.124, 21.967], [-9.911, 12.37, 21.934], [-6.925, 11.604, 21.864], [-8.424, 6.388, 21.744], [-12.186, 10.126, 21.908], [-9.172, 9.351, 21.833], [-6.201, 8.63, 21.806], [-3.239, 7.871, 21.773], [-5.434, 5.665, 21.782]]}}], "notes_on_the_results": {"notes": ["in cells 1, 2, 3 and 4 the two interfaces together are rich in the semiconductor's anions, as the search could choose among a face's endings and add atoms; a real contact with fewer to draw on could have another barrier", "the chemical potentials given are in the middle of the range that the two crystals allow; the search could add or remove atoms at those, as if from a reservoir, and the interface energy includes what that gained; had the two crystals been their only source, with pure elements left over, the same cells would give about 0.0 J/m², or less if those elements reacted in turn", "at electron barriers under 0.16 eV the Fermi level is inside r²SCAN's own conduction band, whose electrons may hold the barrier up", "in all of its cells the two crystals have mixed, so the interface isn't abrupt: the barrier there is that of the mixed layer found, and not of the contact's own crystal and face, and the interface energy includes the heat of that reaction, as far as this thin cell and short search let it go"]}, "run_times": ["structure search with the learned potential PET-MAD, 7 runs (85 to 192 atoms): 582 to 1,185 s each on 16 vCPUs (AMD EPYC).", "r²SCAN relaxation in our DFT code, 4 runs (85 to 154 atoms): 63 to 320 s each on 16 vCPUs (AMD EPYC, Intel Xeon).", "r²SCAN single point in our DFT code (85 atoms): 343 s on 16 vCPUs (AMD EPYC).", "r²SCAN single point in our DFT code (147 atoms): 170 s on 60 vCPUs (AMD EPYC).", "r²SCAN single point in our DFT code, 2 runs (140 to 154 atoms): 169 to 213 s each on 16 vCPUs (AMD EPYC)."]}